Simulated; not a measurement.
{"formula": "LaCo5Ga7", "space_group": "Imm2", "property": "relaxed structure and formation energy", "method": {"name": "r²SCAN", "program": "dft", "known_error": "On magnetic metals in our tests, it missed measured formation enthalpies by 0.08 eV per atom and volumes by 2% on average. Its competing phases and elements may have used any of our builds. Put on one zero, their energies agreed within 0.13 meV per atom in nine of ten, but about one magnetic run in fifty ended in another state."}, "notes": ["A learned potential took the relaxation's first steps, and DFT finished it. No distortion of lower symmetry was looked for, except any that an order of spins or orbitals brings, so the crystal may be unstable against one.", "The hull is built from a list of measured and predicted phases of these elements, in the same method. Most of those were relaxed by a learned potential and then loosely by DFT, which in a few left the potential's cell as it was.", "In our tests the cohesive energies of 22 transition metals missed by 0.4 eV per atom on average, and a compound carries its elements' errors in proportion.", "The states at the Fermi level are averaged over about 0.1 eV.", "A label such as Co1 counts that element's sites, in the structure's order.", "The formation energy is relative to double hcp La, ferromagnetic fcc Co (lower in r²SCAN than its usual form) and α-Ga.", "Our list of phases has no other structure of this formula, so none was compared.", "r²SCAN puts the magnetic metals Cr, Fe and Co too low in energy beside many of their compounds, so one that has been made can seem unstable, most of all where that element is among its competing phases. In our tests, the formation energies of CoSb, Co₂P, Zr₂Co, HfCo₂, FeGe, FeSi and Cr₃Si lay about 0.1 to 0.2 eV per atom above measured ones, but those of Pt's alloys with Cr or Fe (CrPt₃, FePt, FePt₃ and Fe₃Pt) lay about as far below.", "r²SCAN can give a metal moments that are too large, or that the real one lacks, and can choose the wrong order."], "structure": {"cell": {"a": 4.998, "b": 8.73, "c": 8.719}, "sites": [["La", "2a", 0, 0, 0], ["Co", "2b", 0, 0.5, 0.2695], ["Co", "8e", 0.2454, 0.2488, 0.7534], ["Ga", "2a", 0, 0, 0.3517], ["Ga", "2a", 0, 0, 0.6581], ["Ga", "2b", 0, 0.5, 0.7403], ["Ga", "4d", 0, 0.2801, 0.4966], ["Ga", "4d", 0, 0.3498, 0.0125]], "relaxed_in": "r²SCAN", "before_relaxation": {"source": "a calculated one from the Alexandria database", "space_group": "Imm2", "cell": {"a": 5.115, "b": 8.673, "c": 8.529}, "sites": [["La", "2a", 0, 0, 0], ["Co", "2b", 0, 0.5, 0.2739], ["Co", "8e", 0.2363, 0.257, 0.7544], ["Ga", "2a", 0, 0, 0.3501], ["Ga", "2a", 0, 0, 0.6609], ["Ga", "2b", 0, 0.5, 0.7421], ["Ga", "4d", 0, 0.2938, 0.4884], ["Ga", "4d", 0, 0.3448, 0.0293]]}}, "values": {"formation_energy_eV_per_atom": -0.272, "energy_above_hull_meV_per_atom": 63, "cohesive_energy_eV_per_atom": 3.92, "band_gap_eV": 0.0, "states_at_fermi_level_per_eV_per_atom": 0.39, "unenhanced_sommerfeld_coefficient_mJ_per_K2_per_mol_of_atoms": 0.93, "density_g_per_cm3": 8.05, "volume_Å3_per_atom": 14.63, "magnetic_order": "ferromagnetic", "kind_of_order_is_decided_in_this_method": true, "net_moment_μB_per_formula_unit": 7.59, "dimensions_of_bonding": 3, "is_polar": true, "nearest_neighbours_Å": {"Co–Co": 2.45, "Co–Ga": 2.49, "Ga–Ga": 2.62, "La–Ga": 2.98}, "neighbours": {"La": "10 Ga at 2.98 to 3.26 Å and 10 Co (2 at 3.21, 4 at 3.29 and 4 at 3.36 Å)", "Co1": "4 Co at 2.52 Å, 6 Ga (2 at 2.60, 2 at 2.68 and 2 at 2.76 Å) and 2 La at 3.21 Å [distorted icosahedron]", "Co2": "3 Co (1 at 2.45, 1 at 2.52 and 1 at 2.54 Å), 7 Ga at 2.49 to 2.72 Å and 2 La at 3.29 and 3.36 Å [icosahedron]", "Ga1": "9 Ga (5 at 2.67 to 2.75 and 4 at 3.15 Å), 4 Co at 2.68 Å and 1 La at 3.07 Å", "Ga2": "6 Co (4 at 2.63 and 2 at 2.68 Å), 7 Ga (1 at 2.67, 2 at 2.82 and 4 at 3.09 Å) and 1 La at 2.98 Å", "Ga3": "4 Co at 2.52 Å, 6 Ga (2 at 2.68, 2 at 2.71 and 2 at 2.86 Å) and 2 La at 3.26 Å [distorted icosahedron]", "Ga4": "5 Co (2 at 2.49, 2 at 2.57 and 1 at 2.76 Å), 5 Ga (3 at 2.75, 1 at 2.82 and 1 at 2.86 Å) and 2 La at 3.15 Å [distorted icosahedron]", "Ga5": "5 Co (3 at 2.60 and 2 at 2.72 Å), 8 Ga (4 at 2.62 to 2.75 and 4 at 3.09 to 3.15 Å) and 1 La at 3.06 Å"}, "lowest_mixture_of_other_formulas": [{"formula": "CoGa", "space_group": "Pm-3m", "share_of_atoms": 0.769, "formation_energy_eV_per_atom": -0.189, "structure_is_from": "the Materials Project"}, {"formula": "LaGa2", "space_group": "P6/mmm", "share_of_atoms": 0.231, "formation_energy_eV_per_atom": -0.819, "structure_is_from": "the Materials Project"}], "energy_above_that_mixture_meV_per_atom": 63}, "run_times": {"relaxation_and_ground_state": ["The learned potential PET-OMat, first guess at the structure, which DFT may not use (13 atoms): 10 s on 4 vCPUs (AMD EPYC).", "r²SCAN single point, 2 runs (13 atoms): 31 s (45 k-points, spin-polarised) and 41 s (256 k-points, light settings) on 4 vCPUs (Intel Xeon).", "r²SCAN single point, 16 runs (spin-polarised): from 15 s (13 atoms, 256 k-points, light settings) to 5.8 min (52 atoms, 144 k-points) on 16 vCPUs (Intel Xeon), summing to 19 min.", "r²SCAN relaxation, 6 runs (spin-polarised): from 57 s (13 atoms, 180 k-points, 5 steps) to 4.9 min (52 atoms, 60 k-points, 4 steps) on 16 vCPUs (Intel Xeon), summing to 12 min.", "r²SCAN single point with band energies (13 atoms, 576 k-points, bands at 228 k-points, spin-polarised): 56 s on 16 vCPUs (AMD EPYC).", "Together these used 8.5 vCPU-hours."]}}